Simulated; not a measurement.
{"formula": "LaRh2P", "space_group": "Cmcm", "property": "electric field gradients and quadrupole couplings", "method": {"name": "r²SCAN", "program": "dft", "known_error": "In our tests on 74 crystals, 83 quadrupole couplings of various elements lay typically 10% from the measured ones, and within 25% four times in five, though small ones can be far off."}, "notes": ["The gradients are for atoms at rest. Vzz is the tensor's principal value of largest size. A coupling is the size of eQVzz/h, for the isotope's tabulated quadrupole moment Q (Stone, IAEA, INDC(NDS)-0833, 2021). A site's number counts its element's sites in the structure's order."], "caution": "Some of these results are doubtful; see the notes after them.", "structure": {"cell": {"a": 4.014, "b": 18.321, "c": 3.981}, "sites": [["La", "4c", 0, 0.0995, 0.25], ["Rh", "4c", 0, 0.4484, 0.25], ["Rh", "4c", 0, 0.7505, 0.25], ["P", "4c", 0, 0.3222, 0.25]], "relaxed_in": "r²SCAN", "starting_structure": "a calculated one from the Open Quantum Materials Database"}, "values": {"sites": {"La": {"Vzz_1e21_V_per_m2": -4.52, "asymmetry": 0.51, "Vzz_axis": "along a", "isotope": "139La", "quadrupole_coupling_size_MHz": 22.5, "highest_NQR_line_MHz": 4.69}, "Rh1": {"Vzz_1e21_V_per_m2": -13.9, "asymmetry": 0.59}, "Rh2": {"Vzz_1e21_V_per_m2": -2.69, "asymmetry": 0.21}, "P": {"Vzz_1e21_V_per_m2": -2.94, "asymmetry": 0.08}}}, "ground_state": {"method": "r²SCAN", "program": "dft", "energy_above_hull_meV_per_atom": 0, "magnetic_order": "none"}, "notes_on_the_results": {"notes": ["At Rh1, Rh2 and P, a coarser mesh of k-points may change the gradient by up to a quarter, or by 0.04 × 10²¹ V/m² where it is small."]}, "run_times": {"this_property": ["r²SCAN single point with electric field gradients, 2 runs (8 atoms): 13 s (1,404 k-points) and 22 s (2,700 k-points) on 16 vCPUs."]}}